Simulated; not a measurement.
{"material": "P6₃/mmc Zn(0001) on Fd-3m LaMg₂(111)", "family": "joints between two conductors", "design": {"substrate": "LaMg2", "film": "Zn", "fit": 1}, "method": "One abrupt interface between two stoichiometric slabs in vacuum, at 0 K, with the film strained to the substrate. Indices are on the axes of each space group's standard setting. Each crystal was relaxed beforehand in r²SCAN+rVV10 in VASP. The learned potential PET-MAD ranked its faces and endings, and with D3 chose the arrangement, and but for magnetic metals and some other magnets set the film's thinning and inner displacements and each slab's far face, which DFT holds as they are. r²SCAN+rVV10 in our DFT code (PAW, 480 eV, dipole correction) relaxed up to 6 Å on each side of the interface, and the same atoms of each slab alone, for up to three pairs of endings. The values are those of the pair with the highest work of separation less the cost of its two cuts, which is the potential's less what the bare slabs gain in DFT.", "check_against_measurements": {"summary": "The works were compared with published values for 30 pairs. The 6 pairs of solid elements, whose values rest on estimated surface energies, were 0.27 J/m² off (root mean square), but the 24 of a metal on a carbide, nitride or boride, mostly measured as liquid drops and then raised by 28% (the median by which the solid metals' calculated surface energies exceed their liquids' measured surface tensions), were 1.3 J/m² too high on average, and their differences hardly beat predicting none (1.15 against 1.26 J/m²). The work functions of 41 faces, nearly all of elements, were 0.31 eV off, and 0.11 eV too low on average. Works between other compounds, and the distance, are unchecked. About a fifth of the library was added after this comparison: most of its magnets, ordered alloys and semimetals, every crystal of over 24 atoms, and those with Pr, Nd or a noble gas.", "properties": {"work of separation": {"bar": "missed, with an error in a change of 1.18 J/m², against a bar of 0.45 and 1.44 for predicting no change", "least_change_taken_as_resolved": "1.45 J/m²"}, "contact potential": {"bar": "missed, with an error in a change of 0.41 eV, against a bar of 0.30 and 0.82 for predicting no change", "least_change_taken_as_resolved": "0.45 eV"}}}, "warnings": ["Nothing tests how far the two crystals would react in time, or whether this interface could be grown. Other faces, endings or oxygen contents can give very different values."], "substrate": {"formula": "LaMg2", "space_group": "Fd-3m", "lattice_lengths_A": [8.759, 8.759, 8.759], "face": "(111)", "cells_in_the_ending": 1, "outer_planes_before_relaxing": "La, Mg at 0.6 Å, La at 1.3 Å", "on_the_relaxed_bare_face": "each element's outermost atom lies at a depth of 0.0 Å for La and 0.4 Å for Mg", "bare_work_function_eV": 3.12}, "film": {"formula": "Zn", "space_group": "P6_3/mmc", "lattice_lengths_A": [2.628, 2.628, 4.727], "face": "(0001)", "cells_in_the_ending": 1, "outer_planes_before_relaxing": "Zn, Zn at 2.4 Å", "note": "The lattice lengths are the unstrained crystal's, and the bare levels the strained film's.", "bare_work_function_eV": 4.37}, "fit": "16 cells of Zn(0001) on 3 of LaMg₂(111), with [2-1-10] along [1-21], in 99.7 Å² and 134 atoms; the film is strained by +2.1% and +2.1% in the plane and −4.6% along its normal", "values": {"work_of_separation_J_per_m2": 1.79, "shortest_distance_across_A": 2.82, "contact_potential_eV": 1.25}, "standard_errors": {}, "definitions": {"work_of_separation_J_per_m2": "The energy to part the interface into two relaxed slabs, with the film still strained.", "shortest_distance_across_A": "The shortest distance between an atom of the substrate and one of the film.", "contact_potential_eV": "The film's work function less the substrate's, on the bare faces that join."}, "search": ["the learned potential PET-MAD, with D3's dispersion, relaxed 32 placings of 2 pairs of endings, and has a work of separation of 1.99 J/m² for this one", "LaMg₂ ends, before relaxing and in one cell of its face, in La, Mg at 0.6 Å, La at 1.3 Å", "Zn ends, before relaxing and in one cell of its face, in Zn, Zn at 2.4 Å"], "other_endings": ["in the same DFT with LaMg₂ ending in Mg₃, La at 1.9 Å, Mg at 2.5 Å, which ranks 0.31 J/m² behind: contact potential +0.52 eV and work of separation 1.48 J/m², with a bare work function of 3.85 eV for LaMg₂ and Zn–Mg nearest across (its joined cell's furthest atom, of Zn, moved 1.32 Å; less sure, for a rearranged joined cell)"], "bonding": "shortest distance across 2.82 Å (Zn–Mg, the film's atom first); contacts within 1.17 times their covalent radii and 0.7 Å of both atoms' shortest: Zn–Mg 6.0 per nm² at 2.82–2.92 Å, Zn–La 25.1 per nm² at 2.86–3.51 Å", "structure": {"cell_A": [[0.0, 10.727, 0.0], [-9.29, -5.364, 0.0], [0.0, 0.0, 38.4]], "symbols": "Mg Mg Mg La Mg La Mg Mg Mg La Mg La Mg Mg Mg La Mg La Mg Mg Mg La Mg La Mg Mg Mg La Mg La Mg Mg Mg La Mg La Mg Mg Mg La Mg La Mg Mg Mg La Mg La Mg Mg Mg La Mg La Zn Zn Zn Zn Zn Zn Zn Zn Zn Zn Zn Zn Zn Zn Zn Zn Zn Zn Zn Zn Zn Zn Zn Zn Zn Zn Zn Zn Zn Zn Zn Zn Zn Zn Zn Zn Zn Zn Zn Zn Zn Zn Zn Zn Zn Zn Zn Zn Zn Zn Zn Zn Zn Zn Zn Zn Zn Zn Zn Zn Zn Zn Zn Zn Zn Zn Zn Zn Zn Zn Zn Zn Zn Zn Zn Zn Zn Zn Zn Zn", "substrate_atoms": 54, "positions_from_the_learned_potential_A": [[-4.66, 2.68, 7.12], [-7.75, 2.68, 7.12], [-3.11, -0.01, 7.12], [-6.21, -0.0, 8.91], [-6.2, 3.57, 9.57], [-3.1, 1.79, 10.12], [-7.74, 4.47, 12.04], [-4.65, 4.47, 12.04], [-6.19, 1.79, 12.04], [-3.1, 1.79, 13.94], [-6.19, 0.0, 14.57], [-6.2, 3.58, 15.18], [-1.59, 1.03, 17.0], [-4.6, 1.02, 17.0], [-3.09, 3.69, 17.15], [-6.2, 3.59, 19.21], [-3.12, 2.04, 19.69], [-5.46, -0.43, 19.9], [-7.76, -2.68, 7.12], [-1.56, 2.68, 7.12], [-6.21, 5.35, 7.12], [-0.01, -0.0, 8.91], [-0.01, 3.57, 9.57], [-6.2, -3.57, 10.12], [-1.55, 4.47, 12.04], [-7.74, -0.89, 12.04], [-9.29, -3.58, 12.04], [-6.19, -3.58, 13.94], [0.0, 0.0, 14.57], [-0.0, 3.58, 15.18], [-4.77, 6.23, 16.99], [-7.84, -4.52, 17.15], [-6.28, -1.88, 16.99], [-9.28, -1.78, 19.3], [-6.36, 7.03, 19.66], [-0.76, -0.4, 19.9], [-1.57, 8.04, 7.12], [-4.65, -2.68, 7.12], [-0.01, 5.35, 7.12], [-3.11, 5.36, 8.91], [-3.1, 8.93, 9.57], [-0.01, 7.15, 10.12], [-4.65, -0.89, 12.04], [-1.55, 9.83, 12.04], [-3.1, 7.15, 12.04], [0.0, 7.15, 13.94], [-3.1, 5.36, 14.57], [-3.09, -1.78, 15.25], [-7.65, 0.84, 17.16], [-1.41, 6.23, 17.0], [-9.2, 3.48, 17.0], [-3.1, 8.94, 18.38], [-9.08, 1.7, 19.67], [-3.08, 6.23, 19.9], [-5.43, 4.93, 31.28], [-6.2, 6.27, 28.97], [-5.43, 4.93, 26.75], [-6.21, 6.24, 24.24], [-5.41, 5.01, 21.94], [-5.43, -3.12, 31.28], [-6.2, -1.78, 28.97], [-5.43, -3.12, 26.75], [-6.32, -1.87, 24.6], [-5.29, -3.02, 22.14], [-5.43, -0.43, 31.28], [-6.2, 0.91, 28.97], [-5.43, -0.44, 26.75], [-6.24, 1.0, 24.63], [-5.4, -0.44, 22.78], [-5.43, 2.25, 31.28], [-6.2, 3.59, 28.97], [-5.43, 2.25, 26.75], [-6.2, 3.59, 24.25], [-5.37, 2.19, 21.95], [-3.11, 6.27, 31.28], [-3.88, 7.61, 28.97], [-3.11, 6.27, 26.75], [-4.0, 7.73, 24.6], [-3.12, 6.31, 22.78], [-3.11, -1.77, 31.28], [-3.88, -0.43, 28.97], [-3.11, -1.78, 26.75], [-3.73, -0.4, 24.6], [-3.1, -1.78, 21.68], [-3.11, 0.91, 31.28], [-3.88, 2.25, 28.97], [-3.11, 0.9, 26.75], [-3.91, 2.26, 24.26], [-3.09, 0.75, 22.15], [-3.11, 3.59, 31.28], [-3.88, 4.93, 28.97], [-3.11, 3.59, 26.75], [-3.94, 4.86, 24.63], [-3.11, 3.72, 21.92], [-0.79, 7.61, 31.28], [-1.56, 8.95, 28.97], [-0.78, 7.61, 26.75], [-1.6, 8.8, 24.6], [-0.92, 7.68, 22.14], [-0.79, -0.43, 31.28], [-1.56, 0.91, 28.97], [-0.78, -0.44, 26.75], [-1.59, 1.05, 24.59], [-0.8, -0.46, 22.77], [-0.79, 2.25, 31.28], [-1.56, 3.59, 28.97], [-0.78, 2.25, 26.75], [-1.58, 3.64, 24.38], [-0.86, 2.2, 22.06], [-0.79, 4.93, 31.28], [-1.56, 6.27, 28.97], [-0.78, 4.93, 26.75], [-1.42, 6.22, 24.59], [-0.78, 5.02, 22.06], [-7.75, 3.59, 31.28], [-8.53, 4.93, 28.97], [-7.75, 3.59, 26.75], [-8.43, 4.92, 24.63], [-7.83, 3.57, 21.94], [-7.75, -4.46, 31.28], [-8.53, -3.12, 28.97], [-7.75, -4.46, 26.75], [-8.56, -3.17, 24.37], [-7.86, -4.52, 21.87], [-7.75, -1.77, 31.28], [-8.53, -0.43, 28.97], [-7.75, -1.78, 26.75], [-8.47, -0.44, 24.37], [-7.67, -1.82, 22.08], [-7.75, 0.91, 31.28], [-8.53, 2.25, 28.97], [-7.75, 0.9, 26.75], [-8.5, 2.27, 24.25], [-7.64, 0.85, 21.9]], "relaxed_positions_A": [[-4.66, 2.68, 7.12], [-7.75, 2.68, 7.12], [-3.11, -0.01, 7.12], [-6.21, -0.0, 8.91], [-6.2, 3.57, 9.57], [-3.1, 1.79, 10.12], [-7.74, 4.47, 12.04], [-4.65, 4.47, 12.04], [-6.19, 1.79, 12.04], [-3.1, 1.79, 13.94], [-6.19, 0.0, 14.57], [-6.22, 3.6, 15.2], [-1.59, 0.99, 17.04], [-4.62, 1.0, 17.05], [-3.1, 3.67, 17.18], [-6.22, 3.59, 19.23], [-3.13, 2.06, 19.78], [-5.58, -0.36, 20.06], [-7.76, -2.68, 7.12], [-1.56, 2.68, 7.12], [-6.21, 5.35, 7.12], [-0.01, -0.0, 8.91], [-0.01, 3.57, 9.57], [-6.2, -3.57, 10.12], [-1.55, 4.47, 12.04], [-7.74, -0.89, 12.04], [-9.29, -3.58, 12.04], [-6.19, -3.58, 13.94], [0.0, 0.0, 14.57], [-0.03, 3.59, 15.21], [-4.74, 6.26, 17.04], [-7.84, -4.49, 17.18], [-6.28, -1.86, 17.05], [-9.3, -1.77, 19.35], [-6.41, 7.03, 19.77], [-0.63, -0.33, 20.07], [-1.57, 8.04, 7.12], [-4.65, -2.68, 7.12], [-0.01, 5.35, 7.12], [-3.11, 5.36, 8.91], [-3.1, 8.93, 9.57], [-0.01, 7.15, 10.12], [-4.65, -0.89, 12.04], [-1.55, 9.83, 12.04], [-3.1, 7.15, 12.04], [0.0, 7.15, 13.94], [-3.1, 5.36, 14.57], [-3.11, -1.78, 15.1], [-7.68, 0.86, 17.18], [-1.47, 6.26, 17.05], [-9.26, 3.51, 17.05], [-3.13, 8.96, 18.51], [-9.08, 1.7, 19.77], [-3.08, 6.08, 20.07], [-5.42, 4.93, 31.53], [-6.19, 6.27, 29.22], [-5.42, 4.92, 27.0], [-6.18, 6.23, 24.46], [-5.43, 5.0, 22.02], [-5.42, -3.12, 31.53], [-6.19, -1.78, 29.22], [-5.42, -3.12, 27.0], [-6.27, -1.85, 24.76], [-5.31, -3.03, 22.27], [-5.42, -0.44, 31.53], [-6.19, 0.9, 29.22], [-5.42, -0.44, 27.0], [-6.24, 0.96, 24.82], [-5.36, -0.43, 22.9], [-5.42, 2.24, 31.53], [-6.19, 3.58, 29.22], [-5.42, 2.24, 27.0], [-6.2, 3.57, 24.44], [-5.35, 2.21, 22.03], [-3.09, 6.27, 31.53], [-3.87, 7.61, 29.22], [-3.09, 6.26, 27.0], [-3.95, 7.68, 24.82], [-3.13, 6.33, 22.91], [-3.09, -1.78, 31.53], [-3.87, -0.44, 29.22], [-3.09, -1.78, 27.0], [-3.76, -0.42, 24.8], [-3.1, -1.77, 21.7], [-3.09, 0.9, 31.53], [-3.87, 2.24, 29.22], [-3.09, 0.9, 27.0], [-3.91, 2.23, 24.45], [-3.07, 0.76, 22.28], [-3.09, 3.58, 31.53], [-3.87, 4.92, 29.22], [-3.09, 3.58, 27.0], [-3.92, 4.85, 24.8], [-3.1, 3.67, 22.21], [-0.77, 7.61, 31.53], [-1.55, 8.95, 29.22], [-0.77, 7.6, 27.0], [-1.57, 8.83, 24.82], [-0.91, 7.66, 22.32], [-0.77, -0.44, 31.53], [-1.55, 0.9, 29.22], [-0.77, -0.44, 27.0], [-1.57, 0.99, 24.78], [-0.82, -0.49, 22.91], [-0.77, 2.24, 31.53], [-1.55, 3.58, 29.22], [-0.77, 2.24, 27.0], [-1.55, 3.6, 24.6], [-0.84, 2.21, 22.14], [-0.77, 4.93, 31.53], [-1.55, 6.27, 29.22], [-0.77, 4.92, 27.0], [-1.45, 6.21, 24.78], [-0.77, 5.0, 22.17], [-7.74, 3.58, 31.53], [-8.51, 4.92, 29.22], [-7.74, 3.58, 27.0], [-8.43, 4.91, 24.8], [-7.82, 3.54, 22.04], [-7.74, -4.46, 31.53], [-8.51, -3.12, 29.22], [-7.74, -4.46, 27.0], [-8.54, -3.14, 24.6], [-7.81, -4.51, 22.2], [-7.74, -1.78, 31.53], [-8.51, -0.44, 29.22], [-7.74, -1.78, 27.0], [-8.5, -0.46, 24.56], [-7.68, -1.81, 22.17], [-7.74, 0.9, 31.53], [-8.51, 2.24, 29.22], [-7.74, 0.9, 27.0], [-8.49, 2.24, 24.47], [-7.65, 0.86, 22.16]], "largest_force_eV_per_A": 0.041}, "run_times": ["structure search with the learned potential PET-MAD and D3 (134 atoms): 267 s on 16 vCPUs (AMD EPYC).", "r²SCAN+rVV10 relaxation of a slab in our DFT code, 5 runs (54 to 134 atoms): 69 to 1,070 s each on 16 vCPUs (Intel Xeon).", "r²SCAN+rVV10 single point of a slab in our DFT code, 5 runs (54 to 134 atoms): 44 to 383 s each on 16 vCPUs (AMD EPYC, Intel Xeon)."]}